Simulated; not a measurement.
{"what": "The least recoil energy that knocks HfF off a surface, as in sputtering and in the ion step of plasma atomic layer etching", "surface": "hydroxylated monoclinic HfO₂(-111), with 2.3 terminal OH and 2.3 bridging OH per nm², then modified (OH replaced by F: 4 in the cell, or 3.1 per nm²)", "kick": "It's given to the group HfF, led by its Hf, with ligands that it shared with its neighbours, along the outward normal. All its atoms get the same velocity, whereas a real collision usually hits one. Of a recoil of the Hf alone, only 90% would be the motion of the group as a whole, so its threshold could be quite different.", "series": "Other records change the material, its ending, the modifier, its coverage, the kicked atoms or the angle.", "method": "Born–Oppenheimer molecular dynamics in plane-wave PAW DFT, with r²SCAN in VASP, a cutoff of 400 eV and no dipole correction. It has Γ alone, Gaussian smearing of 0.08 eV, whose free energy it follows, and the PAW files F, H, Hf_pv and O.", "search": "The kicked atoms are given one common velocity, and the rest start still, at 0 K. Velocity Verlet moves them on VASP's forces, with no thermostat and a time step that keeps each move under about 0.1 Å. As bonds stretch, the electrons are solved again from spin-polarised starts, and a lower state is taken. A trial near the threshold then goes back to about where that state became the lower. The energy that it still gains is added to the outward motion of the kicked atoms and their ligands. A trial ends once the leading atom has turned back, or has come clear, with whatever it carries, by 2.5 Å more than the covalent radii's sum and at least 4 Å, or by 0.8 Å less once it's over the whole slab and pulled by under 0.2 eV/Å. One that does neither in 1.6 ps or 700 steps, or that nears the slab's next image, counts as not leaving. One that is clear counts as leaving if it has energy to spare. That is its kinetic energy along the normal, less the binding that remains and the numerical drift of the total energy, of which a hot molecule, or one with atoms that weren't kicked, is charged only its rise's share. The binding comes from the slab and the fragment calculated apart, each neutral and as it stands. Kicks are tried until one that takes it off and one that doesn't lie within 6%. That assumes that a stronger kick never does less, which can fail where the atom runs into others or can take them with it. Where that seemed likely, a weaker kick was tried too.", "limits": "This is one site and one direction, and counts only the first flight. What leaves is taken to be neutral, and the electrons stay in their lowest state that was found. Their total spin is free to change, which a real flight may be too quick for, and would then cost more. There are no vibrations, which would spread the threshold, and no spin–orbit coupling, which would lower it for a heavy open-shell atom. It isn't the ion energy at which sputtering begins, since an ion passes on only part of its energy, and that has to be turned outwards.", "check_against_measurements": "Three thresholds in r²SCAN were checked against electron-beam damage. A threshold's largest part is the energy to free an atom, which was checked by 24 elements' cohesive energies, without zero-point or spin–orbit terms. In r²SCAN those are a mean of 0.36 eV (6%) off, and the differences between elements 0.51 eV (25%), of which 94% have the right sign. The three thresholds meet the marks that were set beforehand, and those differences miss theirs, of 20%. Neither check has a surface of this sort, so it's unchecked.", "slab": "Hf₃₆F₄H₈O₇₄, over 131 Å². The slab was cut from the bulk crystal, with 3 trilayers, of which the lowest is held. Water was split on it, at places that were sought with the learned potential PET-MAD and ranked in r²SCAN+rVV10. Its back has the same ending, which is held too. Of the surface before its modification: A terminal OH can lean over to bridge two Hf at almost no change of energy, so an adsorbate can move it. On the like face of ZrO₂ every OH is bridging. The modified layer is the lowest, in r²SCAN+rVV10 in our DFT code, of those that learned potentials proposed after 5,264 trial structures. A plasma leaves a layer that is less ordered, and often thicker. Its lattice is r²SCAN+rVV10's, from our DFT code. Its free atoms were relaxed in r²SCAN in VASP, to a largest force of 0.03 eV/Å.", "threshold_in_r²SCAN": {"eV": 19.6, "between_eV": [19.43, 20.18], "found": "where the spare energy vanishes, by interpolation", "the_Hf_leaves_just_above_it_as": "HfFO(OH)", "note": "After a kick of 19.43 eV, HfFO(OH) comes clear, but too slowly along the normal to get away. It then still has 1.1 eV of sideways motion, and wasn't followed further, so it might bounce off, and a kick under this threshold remove it in the end."}, "the_kicked_atoms": {"about": "In r²SCAN, before the kick. Bonds are judged by distance, up to 1.25 times the covalent radii's sum, but none is counted between a compound's cations, and only one for an H on a non-metal. Bader's charges scatter by about 0.1 e between like atoms.", "kicked_mass_Da": 197.5, "depth_of_the_Hf_under_the_highest_atom_Å": 2.01, "bonds_to_the_rest_Å": {"Hf–O": [2.04, 2.08, 2.1, 2.14, 2.2, 2.21], "F–Hf": [2.07]}, "bonds_within_the_group_Å": {"Hf–F": [2.54]}, "in_the_way": "Going straight, a kicked Hf would pass 1.90 Å from O 114. They're 2.14 Å apart at rest, and their covalent radii sum to 2.41. That atom is carried off too.", "Bader_charges_e": {"the_kicked_Hf": 2.67, "the_whole_group": 1.89, "mean_of_the_atoms_that_hold_it": {"Hf": 2.66, "O": -1.31}}, "the_slab's_gap_on_these_k_points_eV": 4.91}, "frozen_removal_energy": {"about": "The energy to take the kicked atoms far away with every atom frozen, theirs and the slab's, as single points on the r²SCAN structure. The slab and the free atoms are each neutral, and each the lowest that a few starting spins led to. The other methods start from r²SCAN's electronic states, and only rVV10 has long-range dispersion. Nothing relaxes, so it's more than a desorption energy.", "eV": {"r²SCAN": 23.82, "r²SCAN+rVV10": 24.23, "PBEsol": 23.38, "RPBE": 20.75, "HSE06": 23.95}, "the_methods": "agree that it costs energy", "spread_eV": 3.48, "spread_%_of_r²SCAN's": 14.6, "moments_in_r²SCAN_μB": {"free HfF": 1, "the slab that is left": 3.0}}, "trials_in_r²SCAN": [{"kick_eV": 18.01, "outcome": "the Hf turned back", "after_fs": 248, "steps_calculated": 168, "highest_rise_of_the_group's_centre_Å": 3.67, "drift_of_the_total_energy_%_of_the_kick": 4.0}, {"kick_eV": 19.43, "outcome": "HfFO(OH) comes clear, but would fall back", "after_fs": 477, "steps_calculated": 332, "highest_rise_of_the_group's_centre_Å": 5.01, "binding_that_remains_eV": -0.06, "drift_of_the_total_energy_%_of_the_kick": 7.3}, {"kick_eV": 20.18, "outcome": "HfFO(OH) leaves", "after_fs": 415, "steps_calculated": 291, "highest_rise_of_the_group's_centre_Å": 5.69, "binding_that_remains_eV": 0.03, "spare_eV": 0.25, "drift_of_the_total_energy_%_of_the_kick": 6.5}, {"kick_eV": 20.96, "outcome": "HfFO(OH) leaves", "after_fs": 393, "steps_calculated": 286, "highest_rise_of_the_group's_centre_Å": 6.11, "binding_that_remains_eV": 0.08, "spare_eV": 0.67, "drift_of_the_total_energy_%_of_the_kick": 5.7}, {"kick_eV": 23.25, "outcome": "HfFO(OH) leaves", "after_fs": 283, "steps_calculated": 243, "highest_rise_of_the_group's_centre_Å": 6.04, "binding_that_remains_eV": 0.04, "spare_eV": 2.13, "drift_of_the_total_energy_%_of_the_kick": 4.0}, {"kick_eV": 30.02, "outcome": "HfFO(OH) leaves", "after_fs": 148, "steps_calculated": 103, "highest_rise_of_the_group's_centre_Å": 4.83, "kinetic_energy_along_the_normal_eV": 5.58, "binding_that_remains_eV": 0.16, "spare_eV": 5.18, "drift_of_the_total_energy_%_of_the_kick": 1.5}, {"kick_eV": 33.65, "outcome": "HfFO(OH) leaves", "after_fs": 157, "steps_calculated": 112, "highest_rise_of_the_group's_centre_Å": 5.36, "kinetic_energy_along_the_normal_eV": 6.15, "binding_that_remains_eV": 0.16, "spare_eV": 5.74, "drift_of_the_total_energy_%_of_the_kick": 1.4}], "the_slowest_flight_that_left": {"about": "In r²SCAN, after the kick of 20.18 eV. The rise, the kinetic energy and the pull are along the normal, for the centre of mass of the kicked atoms with any ligands that hung on them, less any that have broken away. Their moment is that within the PAW spheres, which hold only part of it.", "columns": ["fs", "rise_Å", "kinetic_energy_eV", "the_cell's_potential_energy_eV", "pull_back_eV_per_Å", "moment_μB"], "rows": [[11.8, 0.51, 17.83, 2.14, 7.46, 0.0], [25.3, 13.66, 4.97, 7.66, 0.0], [38.8, 1.5, 10.49, 6.54, 5.93, 0.0], [56.8, 2.04, 7.71, 8.79, 5.12, 0.0], [75.95, 2.51, 5.14, 11.05, 5.24, 0.0], [101.45, 3.01, 3.01, 11.8, 4.09, 0.0], [135.95, 3.5, 1.66, 12.96, -0.23, 0.0], [177.26, 4.01, 1.24, 13.72, 0.89, 0.0], [242.12, 4.51, 0.89, 15.1, -1.72, 0.0], [305.22, 5.0, 0.63, 13.78, 2.62, 0.0], [385.5, 5.51, 0.42, 14.26, 2.4, 0.0]], "hardest_pull_eV_per_Å": 8.09, "at_a_rise_of_Å": 0.76, "as_HfFO(OH)_comes_clear": {"angle_from_the_normal_deg": 55, "kinetic_energy_of_its_sideways_motion_eV": 1.14, "kinetic_energy_of_its_rotation_and_vibration_eV": 2.0, "kinetic_energy_of_the_slab_eV": 3.79, "largest_move_of_an_atom_of_the_slab_Å": 0.88}}, "tests_of_the_method": {"The frozen removal energy in r²SCAN on a shifted 2×2 mesh": {"eV": 23.84, "difference_eV": 0.02, "difference_%": 0.1}}, "structure": {"about": "In Å, with atoms counted from 0.", "cell": [[11.87, 0.0, 0.0], [-4.945, 11.033, 0.0], [0.0, 0.0, 25.2]], "symbols": ["H", "H", "H", "O", "O", "O", "H", "H", "H", "O", "O", "O", "O", "O", "O", "O", "O", "O", "Hf", "Hf", "Hf", "O", "O", "O", "Hf", "Hf", "Hf", "Hf", "Hf", "Hf", "O", "O", "O", "Hf", "Hf", "Hf", "O", "O", "O", "O", "O", "O", "O", "O", "O", "O", "O", "O", "O", "O", "O", "O", "O", "O", "Hf", "Hf", "Hf", "Hf", "Hf", "Hf", "O", "O", "O", "Hf", "Hf", "Hf", "O", "O", "O", "Hf", "Hf", "Hf", "O", "O", "O", "O", "O", "O", "O", "O", "O", "O", "O", "O", "O", "O", "O", "O", "O", "O", "Hf", "Hf", "Hf", "O", "O", "O", "Hf", "Hf", "Hf", "Hf", "Hf", "Hf", "O", "O", "O", "Hf", "Hf", "Hf", "O", "O", "O", "O", "O", "O", "O", "O", "F", "F", "F", "F", "H", "H"], "positions": [[0.148, 4.439, 2.0], [6.411, 8.122, 2.001], [5.751, 0.775, 2.004], [0.933, 4.409, 2.553], [7.196, 8.091, 2.554], [6.536, 0.742, 2.556], [1.708, 5.995, 2.787], [-3.897, 9.674, 2.787], [7.313, 2.317, 2.789], [2.221, 6.74, 3.193], [-3.384, 10.418, 3.194], [7.827, 3.063, 3.194], [-0.62, 7.793, 3.717], [10.59, 0.437, 3.717], [4.985, 4.115, 3.717], [4.84, 7.878, 3.891], [4.18, 0.523, 3.891], [-1.425, 4.201, 3.891], [9.5, 2.307, 4.263], [-1.71, 9.662, 4.263], [3.895, 5.984, 4.263], [2.403, 9.348, 4.307], [8.008, 5.67, 4.308], [1.743, 1.992, 4.309], [-1.849, 6.241, 4.467], [4.416, 9.918, 4.467], [3.756, 2.563, 4.468], [0.655, 3.841, 4.484], [6.92, 7.519, 4.484], [6.26, 0.164, 4.485], [-2.957, 8.05, 4.527], [8.253, 0.694, 4.528], [2.648, 4.372, 4.528], [1.168, 7.764, 4.787], [0.508, 0.409, 4.787], [6.774, 4.087, 4.787], [0.213, 5.793, 5.187], [6.478, 9.47, 5.187], [5.817, 2.116, 5.188], [-0.556, 2.245, 5.378], [5.71, 5.923, 5.378], [0.104, 9.6, 5.378], [2.897, 6.879, 5.728], [-2.708, 10.556, 5.728], [8.502, 3.201, 5.728], [-1.892, 6.47, 6.438], [4.371, 10.136, 6.429], [3.712, 2.773, 6.419], [6.619, 0.146, 6.789], [7.283, 7.517, 6.828], [1.009, 3.858, 6.78], [0.866, 7.659, 6.944], [6.469, 3.99, 6.942], [0.189, 0.291, 6.934], [-0.13, 5.662, 7.27], [5.504, 1.974, 7.284], [6.156, 9.341, 7.289], [5.985, 5.97, 7.611], [-0.274, 2.291, 7.532], [0.377, 9.644, 7.572], [4.224, 0.409, 7.543], [4.885, 7.768, 7.554], [-1.394, 4.089, 7.534], [-2.688, 10.859, 7.73], [2.935, 7.214, 7.741], [8.51, 3.494, 7.748], [9.644, 1.675, 7.736], [-1.588, 9.023, 7.712], [4.009, 5.374, 7.717], [-2.848, 7.463, 8.014], [8.358, 0.117, 7.979], [2.771, 3.78, 7.933], [8.039, 5.466, 8.346], [2.412, 9.167, 8.348], [1.754, 1.797, 8.281], [1.632, 5.659, 8.519], [7.232, 1.962, 8.482], [-3.97, 9.32, 8.549], [-1.06, 6.582, 8.879], [5.159, 10.247, 8.847], [4.536, 2.978, 8.814], [5.991, 6.267, 9.632], [0.366, 9.947, 9.598], [-0.211, 2.734, 9.538], [-2.327, 10.931, 9.824], [8.809, 3.519, 9.908], [3.254, 7.257, 9.912], [-3.209, 7.347, 10.091], [3.074, 11.072, 10.056], [2.39, 3.645, 9.992], [2.114, 9.077, 10.488], [7.734, 5.368, 10.462], [1.508, 1.698, 10.441], [0.14, 5.068, 11.091], [6.383, 8.835, 11.161], [5.578, 1.379, 10.78], [-3.563, 9.377, 10.719], [7.563, 1.94, 10.794], [2.031, 5.638, 10.569], [-1.08, 6.863, 10.829], [5.161, 10.619, 10.784], [4.483, 3.224, 10.772], [0.95, 7.439, 10.943], [6.494, 3.774, 10.953], [0.204, 0.151, 10.606], [-1.25, 3.465, 11.033], [-0.676, 10.836, 11.114], [4.977, 7.243, 11.273], [-1.515, 8.811, 11.256], [3.884, 5.182, 11.344], [9.697, 1.585, 11.355], [-2.315, 5.311, 11.504], [3.913, 9.12, 11.458], [3.266, 1.729, 11.51], [1.048, 10.05, 12.111], [0.386, 2.55, 12.081], [4.547, 7.116, 13.127], [7.398, 1.477, 12.688], [6.793, 6.3, 12.02], [-2.889, 10.514, 12.315], [0.271, 1.927, 12.81], [1.565, 10.713, 12.608]], "held_atoms": [0, 1, 2, 3, 4, 5, 6, 7, 8, 9, 10, 11, 12, 13, 14, 15, 16, 17, 18, 19, 20, 21, 22, 23, 24, 25, 26, 27, 28, 29, 30, 31, 32, 33, 34, 35, 36, 37, 38, 39, 40, 41, 42, 43, 44], "kicked_atoms": [106, 119], "direction_of_the_kick": [0, 0, 1], "moves_of_over_0.2_Å_by_the_end_of_the_trial_at_20.18_eV": {"O 62": [0.06, 0.02, 0.22], "O 77": [-0.11, -0.15, -0.16], "O 82": [-0.06, -0.38, 0.06], "O 83": [-0.09, -0.3, 0.04], "O 84": [-0.35, -0.14, -0.04], "O 87": [0.32, 0.29, 0.5], "O 93": [-0.1, -0.05, -0.33], "O 94": [-0.21, -0.18, -0.32], "O 95": [-0.01, 0.04, -0.26], "Hf 96": [-0.34, -0.06, -0.36], "Hf 101": [-0.02, -0.21, 0.02], "O 102": [-0.02, -0.02, 0.35], "O 104": [-0.04, -0.14, 0.51], "Hf 106": [-3.22, 0.57, 5.74], "Hf 107": [-0.15, -0.15, -0.02], "O 108": [-3.78, 2.87, 6.59], "O 113": [-0.25, 0.2, 0.09], "O 114": [-5.73, 1.21, 3.1], "F 116": [-0.14, -0.17, 0.03], "F 117": [-0.16, 0.39, -0.05], "F 119": [-0.22, 2.6, 5.24], "H 120": [0.6, 0.64, -0.02], "H 121": [-6.72, 0.33, 1.79]}}, "run_times": ["r²SCAN relaxation in VASP (122 atoms): 883 s on 32 vCPUs (AMD EPYC).", "single point in VASP (r²SCAN), 10 runs (117 to 122 atoms): 145 to 1,428 s each on 32 vCPUs (AMD EPYC, Intel Xeon).", "single points of a free atom or molecule in VASP, in several spin states (r²SCAN), 7 runs (2 to 5 atoms): 112 to 195 s each on 16 vCPUs (AMD EPYC, Intel Xeon).", "a leg of a r²SCAN trajectory in VASP, 29 runs (122 atoms): 394 to 4,994 s each on 32 vCPUs (AMD EPYC, Intel Xeon).", "single points in VASP (r²SCAN, r²SCAN+rVV10, PBEsol, RPBE), 2 runs (120 to 122 atoms): 297 to 808 s each on 32 vCPUs (AMD EPYC, Intel Xeon).", "single points of a free atom or molecule in VASP, in several spin states (r²SCAN, r²SCAN+rVV10, PBEsol, RPBE) (2 atoms): 190 s on 16 vCPUs (AMD EPYC).", "r²SCAN single point in VASP, with Bader's charges by critic2 (122 atoms): 197 s on 32 vCPUs (Intel Xeon).", "single points in VASP (r²SCAN, HSE06), 2 runs (120 to 122 atoms): 868 to 2,236 s each on 32 vCPUs (AMD EPYC, Intel Xeon).", "single points of a free atom or molecule in VASP, in several spin states (r²SCAN, HSE06) (2 atoms): 253 s on 16 vCPUs (Intel Xeon)."]}